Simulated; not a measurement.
{"film": "amorphous In–Ga–Zn oxide (In:Ga:Zn = 1:2:1)", "defect": "one H in an oxygen vacancy", "method": "Plane-wave PAW DFT in VASP 6.6.1, with the potentials In_d, Ga_d_GW, Zn, O and H, at 450 eV, in a periodic amorphous cell of about 72 metal atoms, made self-consistent at the one k-point (¼, ¼, ¼). Each run begins with a rough one in PBEsol, which in a charged cell gives a BRMIX warning, as it starts from neutral atoms. Every run is a single point at a structure that r²SCAN relaxed in our DFT code, in a cell that a learned potential had quenched. A defect's structure is a minimum from a search about one site. It needn't be the lowest there, nor its charge the stable one. The cell has one defect for about 100 O, and a uniform background cancels any charge. Its O are matched to the perfect film's by the least movement, which also names any vacant site, and a distance from the defect is from the nearest of that site and its H. r²SCAN and LAK are meta-GGAs, and HSE06 is a screened hybrid. A hyperfine coupling, as ESR or ENDOR sees it, is between the cell's one unpaired electron and a nucleus, with the atoms at rest, scalar relativity and no spin–orbit coupling. It has an isotropic (Fermi contact) part and a dipolar one, and its principal values include both. The core's polarisation is included for O, and left out for the metals. The nuclear g-factors are 5.586 for ¹H, −0.758 for ¹⁷O, 1.231 for ¹¹⁵In, 1.344 for ⁶⁹Ga and 0.350 for ⁶⁷Zn, from PySCF's table. An atom's spin is that within its own sphere, so the atoms' spins add up to less than one, and H's small sphere holds only about 37% of a neutral H atom's. The spread is the share of the atoms over which the spin lies, by the participation ratio of their spins' sizes. The pattern's standard deviation is that in field of all the ESR lines together, resolved splittings included, from the couplings of all the cell's In, Ga and H, taken as those isotopes, over all directions, at a g of 2 and in a much greater field. It isn't one line's width, and where one nucleus gives most of it, ESR may see separate lines. In, Ga and Zn count as bonded to O within 2.65, 2.35 and 2.5 Å, and to H within 2.45, 2.2 and 2.25, and H to O within 1.3.", "film's_making": "The film is modelled by 8 cubic, periodic and stoichiometric cells of 171 atoms, with no surface and no hydrogen of their own. A learned potential cooled each from a melt, at 10 K/ps from 1,900 to 700 K, at no pressure. r²SCAN relaxed the cells to zero pressure, though a cube keeps a shear stress of about 1 GPa, and aged them: it put a vacancy (neutral, and +2) or a proton at each O, or a hydride beside each metal atom, relaxed, undid that and relaxed again, and kept any form that was over 0.04 eV lower with no O–O or metal–metal bond. A wider search can still find lower ones. A sputtered or ALD film isn't made so, and its structure may differ.", "known_errors": "Such a form is almost never the stable one, and many sites have none. Of about 2,100, 99% lay over the mean of the two neighbouring charges in HSE06, and a neutral H atom by 1.7 to 3.2 eV. In eight small radicals in r²SCAN, each element's largest principal values were on average within 3% of those of PySCF with all electrons. In another, whose spin lies in a p orbital of O, r²SCAN's isotropic part there was 50% too large, and HSE06's 4%. At a Zn with spin in its d shell, the core's term that is left out can exceed the isotropic coupling. In six defects' cells in r²SCAN, four k-points moved the largest isotropic coupling by at most 3%, though in three the gap closed, so a larger cell, which wasn't tried, might not hold the electron so. LAK's and HSE06's values are at r²SCAN's structure, and would differ at their own. No second code has repeated a film.", "lab_check": "Against the largest principal values at ten nuclei, of interstitial Zn in ZnSe, H in CaF₂, muonium in MgO and the radicals ZnH, GaO and InO, HSE06's median miss was 5%, with eight within 30%, which passes our bars of 15% and three quarters. r²SCAN's was 5%, and LAK's 6%. But the only Ga and In among them, in GaO and InO, were 46 and 68% too small in HSE06, 30 and 44% in r²SCAN, and 10 and 12% in LAK. We found no measured coupling of a vacancy, or in a film.", "series": "Hyperfine couplings: single H atoms in oxygen vacancies in amorphous In–Ga–Zn oxide (In:Ga:Zn = 1:2:1)", "cell": {"name": "cell 3, site 106", "atoms_with_no_defect": "In18 Ga36 Zn18 O99", "side_Å": 12.83, "film's_density_g/cm³": 5.66}, "charge": "0", "hydrogen_is": "H on metal", "metals_about_the_vacant_site_in_the_perfect_film": "InGa2Zn", "atoms_within_4_Å_of_the_defect_or_described_below,_by_their_numbers_in_this_cell,_xyz_in_Å": "the vacant site: 1.85 0.42 -0.58; H 170: 0.00 0.00 0.00; Ga 22: 3.57 0.11 -0.47; Zn 68: 0.73 -1.47 0.74; In 2: 0.88 0.11 -2.17; In 15: -1.71 0.97 -0.09; O 155: -0.05 -1.77 -1.42; O 122: -0.07 1.94 -1.33; O 103: 0.01 -0.60 2.34; O 133: 1.55 1.96 1.46; Ga 25: 1.07 2.82 -0.05; O 110: 2.73 -1.28 1.24; O 161: -1.25 1.88 1.68; O 125: 4.13 1.20 0.92; O 106: 4.26 0.74 -2.16; Ga 48: 0.25 1.25 2.63; O 101: -2.88 -0.46 -0.99; O 72: 2.08 -1.36 -3.20; O 165: -2.01 -2.27 1.08; O 120: 1.94 1.40 -3.68; Ga 29: -1.75 -1.03 2.55; O 138: 2.17 3.71 -1.17; O 73: 4.80 -1.31 -0.47; O 134: -3.20 -0.11 1.70; Ga 36: -1.53 -2.21 -2.52; O 130: 0.45 -3.42 1.46; In 12: 3.44 -0.02 -4.08; O 140: -2.49 3.01 -0.57; In 9: 3.32 2.41 2.51; Ga 38: -3.62 -1.54 0.45; O 107: 2.61 -3.48 -0.61; Ga 43: 2.77 -0.92 3.07; In 4: 5.81 2.23 -2.04", "about_this_form": ["A wider search in r²SCAN has since found a lower form at this site and charge."], "electrons": "one more than O²⁻, OH⁻, H⁻ and H₂ need", "spin's_spread": {"r²SCAN": 0.046, "LAK": 0.046, "HSE06": 0.043}, "atom_with_the_most_spin_in_its_sphere": {"r²SCAN": "Ga 22", "LAK": "Ga 22", "HSE06": "Ga 22"}, "nuclei,_which_are_any_H_and_the_atoms_with_the_most_spin_or_contact_density": [{"nucleus": "¹H of atom 170", "neighbours_(and_how_many_O_each_metal_has)": "Zn at 1.80 Å (4 O), In at 1.97 Å (5 O), In at 2.34 Å (5 O); nearest O at 2.27 and 2.35 Å", "spin_in_s,_p_and_d": {"r²SCAN": "0.030 0.001 0.000", "LAK": "0.026 0.001 0.000", "HSE06": "0.026 0.001 0.000"}, "isotropic_coupling_MHz": {"r²SCAN": 119, "LAK": 102, "HSE06": 101}, "principal_values_MHz": {"r²SCAN": [116, 117, 124], "LAK": [99, 99, 107], "HSE06": [97, 98, 107]}}, {"nucleus": "⁶⁹Ga of atom 22", "neighbours": "O at 1.85, 1.88 and 1.93 Å; nearest metal Ga at 3.09 Å", "from_the_defect_Å": 1.75, "in_the_perfect_film": "O at 1.84, 1.84, 1.86 and 1.90 Å; nearest metal Ga at 2.97 Å", "moved_from_there_Å": 0.18, "spin_in_s,_p_and_d": {"r²SCAN": "0.088 0.089 0.006", "LAK": "0.090 0.088 0.006", "HSE06": "0.088 0.089 0.008"}, "isotropic_coupling_MHz": {"r²SCAN": 1695, "LAK": 1746, "HSE06": 1670}, "principal_values_MHz": {"r²SCAN": [1637, 1640, 1809], "LAK": [1682, 1686, 1869], "HSE06": [1611, 1614, 1786]}}, {"nucleus": "¹¹⁵In of atom 2", "neighbours": "O at 2.16, 2.20, 2.22, 2.23 and 2.26 Å; H at 2.34 Å; nearest metal Zn at 3.14 Å", "from_the_defect_Å": 1.89, "in_the_perfect_film": "O at 2.10, 2.14, 2.17, 2.19, 2.19 and 2.22 Å; nearest metal Zn at 3.06 Å", "moved_from_there_Å": 0.24, "spin_in_s,_p_and_d": {"r²SCAN": "0.036 0.034 0.012", "LAK": "0.036 0.038 0.011", "HSE06": "0.042 0.036 0.012"}, "isotropic_coupling_MHz": {"r²SCAN": 1091, "LAK": 1016, "HSE06": 1171}, "principal_values_MHz": {"r²SCAN": [1048, 1049, 1176], "LAK": [970, 970, 1109], "HSE06": [1124, 1124, 1265]}}, {"nucleus": "¹⁷O of atom 106", "neighbours_(and_how_many_O_each_metal_has)": "Ga at 1.93 Å (3 O), In at 2.15 Å (6 O), In at 2.22 Å (5 O)", "from_the_defect_Å": 2.9, "in_the_perfect_film": "Ga at 1.90 Å (4 O), In at 2.15 Å (6 O), In at 2.25 Å (5 O)", "moved_from_there_Å": 0.12, "spin_in_s,_p_and_d": {"r²SCAN": "0.007 0.071 0.000", "LAK": "0.007 0.076 0.000", "HSE06": "0.007 0.069 0.000"}, "isotropic_coupling_MHz": {"r²SCAN": -59.9, "LAK": -63.4, "HSE06": -58.4}, "principal_values_MHz": {"r²SCAN": [-45.8, -46.1, -87.7], "LAK": [-49.5, -49.8, -91.0], "HSE06": [-44.4, -44.8, -86.0]}}, {"nucleus": "¹⁷O of atom 72", "neighbours_(and_how_many_O_each_metal_has)": "In at 2.11 Å (5 O), Zn at 2.13 Å (5 O), In at 2.16 Å (5 O), In at 2.23 Å (6 O)", "from_the_defect_Å": 3.18, "in_the_perfect_film": "Zn at 2.10 Å (5 O), In at 2.11 Å (5 O), In at 2.17 Å (6 O), In at 2.20 Å (6 O)", "moved_from_there_Å": 0.06, "spin_in_s,_p_and_d": {"r²SCAN": "0.003 0.051 0.000", "LAK": "0.003 0.053 0.000", "HSE06": "0.003 0.049 0.000"}, "isotropic_coupling_MHz": {"r²SCAN": -25.8, "LAK": -28.4, "HSE06": -25.8}, "principal_values_MHz": {"r²SCAN": [-15.6, -15.7, -46.1], "LAK": [-18.6, -18.8, -47.8], "HSE06": [-15.8, -16.0, -45.7]}}, {"nucleus": "¹¹⁵In of atom 15", "neighbours": "O at 2.04, 2.05, 2.24, 2.28 and 2.56 Å; H at 1.97 Å; nearest metal Zn at 3.03 Å", "from_the_defect_Å": 1.97, "in_the_perfect_film": "O at 2.03, 2.05, 2.21, 2.26, 2.39 and 2.49 Å; nearest metal Zn at 3.02 Å", "moved_from_there_Å": 0.3, "spin_in_s,_p_and_d": {"r²SCAN": "0.003 0.009 0.004", "LAK": "0.002 0.009 0.004", "HSE06": "0.003 0.008 0.004"}, "isotropic_coupling_MHz": {"r²SCAN": 74.7, "LAK": 75.1, "HSE06": 74.6}, "principal_values_MHz": {"r²SCAN": [61.5, 63.9, 98.6], "LAK": [63.0, 64.8, 97.6], "HSE06": [61.9, 64.1, 97.8]}}, {"nucleus": "¹¹⁵In of atom 4", "neighbours": "O at 2.10, 2.15, 2.15, 2.18, 2.20 and 2.27 Å; nearest metal In at 3.17 Å", "from_the_defect_Å": 4.59, "in_the_perfect_film": "O at 2.09, 2.13, 2.15, 2.19, 2.22 and 2.28 Å; nearest metal In at 3.17 Å", "moved_from_there_Å": 0.07, "spin_in_s,_p_and_d": {"r²SCAN": "0.003 0.002 0.001", "LAK": "0.003 0.002 0.001", "HSE06": "0.003 0.002 0.001"}, "isotropic_coupling_MHz": {"r²SCAN": 91.9, "LAK": 77.8, "HSE06": 80.2}, "principal_values_MHz": {"r²SCAN": [88.6, 89.2, 98.0], "LAK": [74.4, 74.9, 84.1], "HSE06": [77.0, 77.4, 86.2]}}], "ESR_pattern's_standard_deviation_mT": {"whole": {"r²SCAN": 131.7, "LAK": 126.3, "HSE06": 138.2}, "without_the_nucleus_that_adds_most": {"r²SCAN": 69.1, "LAK": 70.9, "HSE06": 67.9}}, "run_times": ["r²SCAN single point with spin, and hyperfine couplings, in VASP (171 atoms): 2,733 s on 16 vCPUs (AMD EPYC).", "LAK single point with spin, and hyperfine couplings, in VASP (171 atoms): 2,961 s on 16 vCPUs (AMD EPYC).", "HSE06 single point with spin, and hyperfine couplings, in VASP (171 atoms): 4,559 s on 32 vCPUs (AMD EPYC)."]}